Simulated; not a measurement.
{"formula": "Sr2Cu2S3", "space_group": "C2/m", "property": "relaxed structure and formation energy", "method": {"name": "r²SCAN", "program": "dft", "known_error": "On compounds other than oxides and halides in our tests, it missed measured formation enthalpies by 0.06 eV per atom and volumes by 1.6% on average. Its competing phases and elements may have used one too. Put on one zero, their energies agreed within 0.13 meV per atom in nine of ten, but about one magnetic run in fifty ended in another state."}, "notes": ["A learned potential took the relaxation's first steps, and DFT finished it. No distortion of lower symmetry was looked for, except any that an order of spins or orbitals brings, so the crystal may be unstable against one.", "The hull is built from a list of measured and predicted phases of these elements, in the same method. Most of those were relaxed by a learned potential and then loosely by DFT, which in a few left the potential's cell as it was.", "In our tests the cohesive energies of 22 transition metals missed by 0.4 eV per atom on average, and a compound carries its elements' errors in proportion.", "A label such as S1 counts that element's sites, in the structure's order.", "The formation energy is relative to fcc Sr (ferromagnetic in r²SCAN, unlike the real metal; the moments lower that metal by about 8 meV per Sr atom), fcc Cu and orthorhombic S₈.", "Our list of phases has no other structure of this formula, so none was compared.", "r²SCAN puts Cu's and Ag's filled d levels too high, so such a compound's gap is typically 0.6 to 1.1 eV too narrow, and can close."], "values": {"formation_energy_eV_per_atom": -1.439, "energy_above_hull_meV_per_atom": 64, "cohesive_energy_eV_per_atom": 4.33, "band_gap_eV": 1.04, "gap_is_direct": false, "least_direct_gap_eV": 1.52, "density_g_per_cm3": 4.21, "volume_Å3_per_atom": 22.43, "magnetic_order": "none", "dimensions_of_bonding": 3, "is_polar": false, "nearest_neighbours_Å": {"Cu–S": 2.28, "Sr–S": 2.92}, "neighbours": {"Sr": "6 S at 2.92 to 3.08 Å [SrS₆ octahedron, angles 79 to 104°]", "Cu": "3 S (2 at 2.28 and 1 at 2.32 Å) [CuS₃, with angles of 113 and 126°]", "S1": "2 Cu at 2.32 Å (180° apart) and 4 Sr at 2.92 Å", "S2": "2 Cu at 2.28 Å (126° apart) and 4 Sr (1 at 2.95, 2 at 3.05 and 1 at 3.08 Å)"}, "shortest_distances_of_other_pairs_Å": {"Cu–Cu": 3.2, "Sr–Cu": 3.25}, "lowest_mixture_of_other_formulas": [{"formula": "SrS", "space_group": "Fm-3m", "share_of_atoms": 0.571, "formation_energy_eV_per_atom": -2.464, "structure_is_from": "the Materials Project"}, {"formula": "Cu3S2", "space_group": "P-42_1m", "share_of_atoms": 0.357, "formation_energy_eV_per_atom": -0.267, "structure_is_by_analogy": true}, {"formula": "Cu", "share_of_atoms": 0.071}], "energy_above_that_mixture_meV_per_atom": 64}, "structure": {"cell": {"a": 13.394, "b": 4.05, "c": 6.019, "beta": 105.86}, "sites": [["Sr", "4i", 0.3439, 0, 0.7997], ["Cu", "4i", 0.0948, 0, 0.7292], ["S", "2a", 0, 0, 0], ["S", "4i", 0.3328, 0, 0.3038]], "relaxed_in": "r²SCAN", "before_relaxation": {"source": "a calculated one from the Alexandria database", "space_group": "C2/m", "cell": {"a": 13.533, "b": 4.067, "c": 6.049, "beta": 104.97}, "sites": [["Sr", "4i", 0.346, 0, 0.7978], ["Cu", "4i", 0.0998, 0, 0.7377], ["S", "2a", 0, 0, 0], ["S", "4i", 0.329, 0, 0.2998]]}}, "notes_on_the_results": {"notes": ["Through its 6 S, Sr shares edges with 7 Sr and 3 Cu, and corners with 4 Sr (Sr–S–Sr 175 to 180°) and 6 Cu. Through its 3 S, Cu shares edges with 3 Sr, and corners with 6 Sr and 3 Cu (Cu–S–Cu 126 to 180°).", "No moments survive from a start with parallel spins.", "The band gap is indirect, from Γ to a point near k = (1, 0.4, 0). The least direct gap lies at Γ. Here k is in the reciprocal axes of the conventional cell."]}, "run_times": {"relaxation_and_ground_state": ["The learned potential PET-MAD, first guess at the structure, which DFT may not use (7 atoms): 14 s on 4 vCPUs (AMD EPYC).", "r²SCAN single point, 2 runs (7 atoms): 9 s (72 k-points, spin-polarised) and 10 s (240 k-points) on 4 vCPUs (AMD EPYC).", "r²SCAN relaxation (7 atoms, 72 k-points, 6 steps): 13 s on 4 vCPUs (AMD EPYC).", "r²SCAN single point with band energies, 2 runs (7 atoms, 72 k-points): 9 s (bands at 32 k-points) and 16 s (bands at 133 k-points) on 4 vCPUs (AMD EPYC).", "Together these used 4.7 vCPU-minutes."]}}